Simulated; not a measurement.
{"series": "A radical breaks one of a surface atom's bonds (the etchant: H; the surface: Si(100)-(2×1), with one X on each dimer atom; the site: 1; the bond: to *Si (a back bond); the atom's end groups: X₃; the atom's bonds to the solid: 1; the atom that the radical attacks: the reacting one; the earlier steps: 2 × X₂)", "what_changes": "the halogen X", "about": "These values are gathered from the members' own records, and the series may have further members that aren't given here. A pair of members is compared in the methods that have both. The methods disagree on it if two put it in opposite orders, each by more than any stated margin, and it's otherwise too close to tell if one is within that margin. Signs are counted likewise. A percentage is null where the mean size is within the margin. Agreement between methods doesn't show that they're right.", "quantities": [{"quantity": "the adsorption energy, in eV", "methods_and_checks": ["Plane-wave PAW DFT on slabs in the DFT code, with no zero-point terms. A learned potential proposed the structures, r²SCAN+rVV10 converged them, and any other method is a single point on those. For five abstractions of H from silanes and germane by H or Br atoms in the gas, whose measured activation energies are 0.03 to 0.22 eV, r²SCAN+rVV10 and HSE06-D3(BJ) gave no barrier, and CCSD(T) on r²SCAN+rVV10's paths was 67% too low, so all missed our mark. The highest step of one atom's removal didn't predict the measured activation energies of eight whole etches of Si and SiO₂, and missed our mark. Three of those, all by halogens or their atoms, had a stage for which no path to a stable product was found, and the other five were off by 0.8 eV on average (about 80%). RPBE has no dispersion term, so can put a state that dispersion binds, as it does a large adsorbed molecule, far too high. The methods' agreement is therefore also counted without it. A value “on a cluster” is a hybrid's on the slab, corrected to the named method on a cluster that is cut from it, and so isn't independent of that hybrid's."], "members": [{"member": "F", "note": "Its own record lists a doubt. Earlier steps left its group in a pit, and the value includes the relief of any strain there.", "r²SCAN+rVV10": -0.04, "CCSD(T) on a cluster": -0.01, "HSE06-D3(BJ)": -0.01, "rev-vdW-DF2": -0.04, "RPBE": 0.05, "ωB97M-V on a cluster": 0.03}, {"member": "Cl", "note": "Its own record lists a doubt. Earlier steps left its group in a pit, and the value includes the relief of any strain there. Its layer is crowded, and the value includes that strain or its relief.", "r²SCAN+rVV10": -0.05, "CCSD(T) on a cluster": -0.01, "HSE06-D3(BJ)": -0.02, "rev-vdW-DF2": -0.05, "RPBE": 0.05, "ωB97M-V on a cluster": 0.03}], "agreement": {"margin": 0.03, "all methods but CCSD(T) on a cluster and RPBE and ωB97M-V on a cluster": {"on_each_member's_sign": {"agree": 0, "disagree": 0, "too_close_to_tell": 2}, "on_each_pair's_order": {"agree": 0, "disagree": 0, "too_close_to_tell": 1}}, "all methods": {"on_each_member's_sign": {"agree": 0, "disagree": 2}, "on_each_pair's_order": {"agree": 0, "disagree": 0, "too_close_to_tell": 1}}, "HSE06-D3(BJ) against r²SCAN+rVV10": {"on_each_member's_sign": {"agree": 0, "disagree": 0, "too_close_to_tell": 2}, "on_each_pair's_order": {"agree": 0, "disagree": 0, "too_close_to_tell": 1}, "mean_difference": 0.03, "mean_absolute_difference_as_percent_of_the_mean_size": 66.7, "mean_absolute_difference_in_changes_between_members_as_percent_of_their_mean_size": null}, "rev-vdW-DF2 against r²SCAN+rVV10": {"on_each_member's_sign": {"agree": 2, "disagree": 0}, "on_each_pair's_order": {"agree": 0, "disagree": 0, "too_close_to_tell": 1}, "mean_difference": 0.0, "mean_absolute_difference_as_percent_of_the_mean_size": 0.0, "mean_absolute_difference_in_changes_between_members_as_percent_of_their_mean_size": null}, "CCSD(T) on a cluster against r²SCAN+rVV10": {"on_each_member's_sign": {"agree": 0, "disagree": 0, "too_close_to_tell": 2}, "on_each_pair's_order": {"agree": 0, "disagree": 0, "too_close_to_tell": 1}, "mean_difference": 0.035, "mean_absolute_difference_as_percent_of_the_mean_size": 77.8, "mean_absolute_difference_in_changes_between_members_as_percent_of_their_mean_size": null}, "RPBE against r²SCAN+rVV10": {"on_each_member's_sign": {"agree": 0, "disagree": 2}, "on_each_pair's_order": {"agree": 0, "disagree": 0, "too_close_to_tell": 1}, "mean_difference": 0.095, "mean_absolute_difference_as_percent_of_the_mean_size": 211.1, "mean_absolute_difference_in_changes_between_members_as_percent_of_their_mean_size": null}, "ωB97M-V on a cluster against r²SCAN+rVV10": {"on_each_member's_sign": {"agree": 0, "disagree": 0, "too_close_to_tell": 2}, "on_each_pair's_order": {"agree": 0, "disagree": 0, "too_close_to_tell": 1}, "mean_difference": 0.075, "mean_absolute_difference_as_percent_of_the_mean_size": 166.7, "mean_absolute_difference_in_changes_between_members_as_percent_of_their_mean_size": null}}}, {"quantity": "the reaction energy, in eV", "methods_and_checks": ["Plane-wave PAW DFT on slabs in the DFT code, with no zero-point terms. A learned potential proposed the structures, r²SCAN+rVV10 converged them, and any other method is a single point on those. For five abstractions of H from silanes and germane by H or Br atoms in the gas, whose measured activation energies are 0.03 to 0.22 eV, r²SCAN+rVV10 and HSE06-D3(BJ) gave no barrier, and CCSD(T) on r²SCAN+rVV10's paths was 67% too low, so all missed our mark. The highest step of one atom's removal didn't predict the measured activation energies of eight whole etches of Si and SiO₂, and missed our mark. Three of those, all by halogens or their atoms, had a stage for which no path to a stable product was found, and the other five were off by 0.8 eV on average (about 80%). RPBE has no dispersion term, so can put a state that dispersion binds, as it does a large adsorbed molecule, far too high. The methods' agreement is therefore also counted without it. A value “on a cluster” is a hybrid's on the slab, corrected to the named method on a cluster that is cut from it, and so isn't independent of that hybrid's."], "members": [{"member": "F", "note": "Its own record lists a doubt. Earlier steps left its group in a pit, and the value includes the relief of any strain there.", "r²SCAN+rVV10": -1.59, "CCSD(T) on a cluster": -1.8, "HSE06-D3(BJ)": -1.63, "rev-vdW-DF2": -1.85, "RPBE": -2.62, "ωB97M-V on a cluster": -1.71}, {"member": "Cl", "note": "Its own record lists a doubt. Earlier steps left its group in a pit, and the value includes the relief of any strain there. Its layer is crowded, and the value includes that strain or its relief.", "r²SCAN+rVV10": -3.76, "HSE06-D3(BJ)": -3.49, "rev-vdW-DF2": -3.69, "RPBE": -5.43}], "agreement": {"margin": 0.03, "all methods but CCSD(T) on a cluster and RPBE and ωB97M-V on a cluster": {"on_each_member's_sign": {"agree": 2, "disagree": 0}, "on_each_pair's_order": {"agree": 1, "disagree": 0}}, "all methods": {"on_each_member's_sign": {"agree": 2, "disagree": 0}, "on_each_pair's_order": {"agree": 1, "disagree": 0}}, "HSE06-D3(BJ) against r²SCAN+rVV10": {"on_each_member's_sign": {"agree": 2, "disagree": 0}, "on_each_pair's_order": {"agree": 1, "disagree": 0}, "mean_difference": 0.115, "mean_absolute_difference_as_percent_of_the_mean_size": 5.8, "mean_absolute_difference_in_changes_between_members_as_percent_of_their_mean_size": 14.3}, "rev-vdW-DF2 against r²SCAN+rVV10": {"on_each_member's_sign": {"agree": 2, "disagree": 0}, "on_each_pair's_order": {"agree": 1, "disagree": 0}, "mean_difference": -0.095, "mean_absolute_difference_as_percent_of_the_mean_size": 6.2, "mean_absolute_difference_in_changes_between_members_as_percent_of_their_mean_size": 15.2}, "RPBE against r²SCAN+rVV10": {"on_each_member's_sign": {"agree": 2, "disagree": 0}, "on_each_pair's_order": {"agree": 1, "disagree": 0}, "mean_difference": -1.35, "mean_absolute_difference_as_percent_of_the_mean_size": 50.5, "mean_absolute_difference_in_changes_between_members_as_percent_of_their_mean_size": 29.5}}}]}